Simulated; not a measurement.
{"formula": "BaB2Se4", "space_group": "I4/m", "property": "effective masses", "method": {"name": "r²SCAN without spin–orbit coupling or phonons, as the bare bands' conductivity masses, averaged over each edge's carriers at 300 K", "program": "The DFT code and BoltzTraP2 26.3.1", "known_error": "In our tests against HSE06 with spin–orbit coupling, r²SCAN's mean masses were 8% off for the electrons of 12 semiconductors and 13% off for the holes of nine, which were mostly too light."}, "notes": ["A carrier's mass is the harmonic mean over directions.", "The distance to the next band is the least at one k-point, among the states within 0.1 eV of the edge.", "Coordinates of k are in the reciprocal axes of the conventional cell.", "The remaining notes are on the crystal's structure and ground state.", "The crystal lies 56 meV per atom above another structure of this formula, one built by analogy with a form of BaB₂S₄, in space group Cc.", "The gap in r²SCAN is typically 20 to 30% too narrow, by our tests."], "caution": "Some of these results are doubtful; see the notes after them.", "structure": {"cell": {"a": 7.888, "c": 5.415}, "sites": [["Ba", "2a", 0, 0, 0], ["B", "4d", 0, 0.5, 0.25], ["Se", "8h", 0.1647, 0.3882, 0]], "relaxed_in": "r²SCAN", "starting_structure": "a calculated one from the Alexandria database"}, "values": {"electron_mass_mₑ": 1.2, "electron_masses_by_direction_mₑ": {"in the ab plane": 1.3, "along c": 0.98}, "electron_density_of_states_mass_mₑ": 4.4, "effective_density_of_conduction_states_at_300_K_per_cm3": 2.3e+20, "conduction_bottom_at": "near k = (0.42, 0.5, 0.2)", "distance_to_the_next_conduction_band_eV": 0.0, "hole_mass_mₑ": 0.89, "hole_masses_by_direction_mₑ": {"in the ab plane": 0.82, "along c": 1.1}, "hole_density_of_states_mass_mₑ": 2.5, "effective_density_of_valence_states_at_300_K_per_cm3": 1e+20, "valence_top_at": "near k = (0.34, 0.57, 0)", "distance_to_the_next_valence_band_eV": 0.0}, "ground_state": {"method": "r²SCAN", "program": "dft", "energy_above_hull_meV_per_atom": 56, "magnetic_order": "none"}, "notes_on_the_results": {"notes": ["HSE06 puts the conduction bottom at zone-boundary point k = (0.5, 0.5, 0), so the electrons' masses may differ from these.", "With spin–orbit coupling the valence top is at Γ, so the holes' masses may differ from these."]}, "run_times": {"this_property": ["r²SCAN single point with band energies, 2 runs (7 atoms, 48 k-points): 5 s (bands at 2 k-points) and 9 s (bands at 50 k-points) on 4 vCPUs (AMD EPYC).", "r²SCAN single point with band energies, 5 runs (7 atoms, 48 k-points): from 5 s (bands at 284 k-points) to 8 s (bands at 320 k-points) on 16 vCPUs (AMD EPYC), summing to 31 s.", "BoltzTraP2, band interpolation and Boltzmann transport (7 atoms, 4 bands, 798 irreducible k-points): 31 s on 4 vCPUs (AMD EPYC).", "Together these used 11 vCPU-minutes."]}}